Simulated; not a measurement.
{"series": "The ions of RuH(CO)2X, in the gas", "what_changes": "the ligand X", "about": "These values are gathered from the members' own records, and the series may have further members that aren't given here. A pair of members is compared in the methods that have both. The methods disagree on it if two put it in opposite orders, each by more than any stated margin, and it's otherwise too close to tell if one is within that margin. Signs are counted likewise. A percentage is null where the mean size is within the margin. Agreement between methods doesn't show that they're right.", "quantities": [{"quantity": "the vertical ionisation energy, in eV", "methods_and_checks": ["Single points in PySCF, in a triple-zeta basis with diffuse functions (quadruple zeta for CCSD(T)), on ωB97X-D3(BJ) structures, with a shared spin–orbit shift and, unless the value is vertical, zero-point energy. A member may never have been made. The check that follows covers only the members that are marked as within it. On 24 measured vertical ionisation energies of transition metals' compounds (d⁰ and d¹⁰ halides and oxides, metallocenes and two carbonyls), ωB97M-V is off by a mean of 0.22 eV (2.3%), which passes the limit of 5% that was set beforehand, as do its trends."], "members": [{"member": "RuCpH(CO)2 (X = Cp)", "ωB97M-V": 8.37, "PBE0-D3(BJ)": 8.35, "r²SCAN-D4": 8.32, "B2GP-PLYP-D3(BJ)": 8.53}, {"member": "RuH(hfac)(CO)2 (X = hfac, hexafluoroacetylacetonato)", "ωB97M-V": 9.43, "PBE0-D3(BJ)": 9.3, "r²SCAN-D4": 9.19, "B2GP-PLYP-D3(BJ)": 9.72}, {"member": "RuH(iPr-amd)(CO)2 (X = iPr-amd, N,N'-diisopropylacetamidinato)", "ωB97M-V": 7.28, "PBE0-D3(BJ)": 7.17, "r²SCAN-D4": 7.11, "B2GP-PLYP-D3(BJ)": 7.48}], "agreement": {"margin": 0.05, "all methods": {"on_each_member's_sign": {"agree": 3, "disagree": 0}, "on_each_pair's_order": {"agree": 3, "disagree": 0}}, "PBE0-D3(BJ) against ωB97M-V": {"on_each_member's_sign": {"agree": 3, "disagree": 0}, "on_each_pair's_order": {"agree": 3, "disagree": 0}, "mean_difference": -0.0867, "mean_absolute_difference_as_percent_of_the_mean_size": 1.0, "mean_absolute_difference_in_changes_between_members_as_percent_of_their_mean_size": 5.1}, "r²SCAN-D4 against ωB97M-V": {"on_each_member's_sign": {"agree": 3, "disagree": 0}, "on_each_pair's_order": {"agree": 3, "disagree": 0}, "mean_difference": -0.153, "mean_absolute_difference_as_percent_of_the_mean_size": 1.8, "mean_absolute_difference_in_changes_between_members_as_percent_of_their_mean_size": 8.8}, "B2GP-PLYP-D3(BJ) against ωB97M-V": {"on_each_member's_sign": {"agree": 3, "disagree": 0}, "on_each_pair's_order": {"agree": 3, "disagree": 0}, "mean_difference": 0.217, "mean_absolute_difference_as_percent_of_the_mean_size": 2.6, "mean_absolute_difference_in_changes_between_members_as_percent_of_their_mean_size": 6.0}}}, {"quantity": "the adiabatic ionisation energy, in eV", "methods_and_checks": ["Single points in PySCF, in a triple-zeta basis with diffuse functions (quadruple zeta for CCSD(T)), on ωB97X-D3(BJ) structures, with a shared spin–orbit shift and, unless the value is vertical, zero-point energy. A member may never have been made. Each ion has the lowest form that any start reached. Other isomers weren't searched for, and may lie lower. The check that follows covers only the members that are marked as within it. On 23 measured adiabatic ionisation energies of transition metals' compounds (small oxides, carbonyls, Cp compounds and three monofluorides), ωB97M-V is off by a mean of 0.22 eV (2.9%), which passes the limit of 5% that was set beforehand, as do its trends."], "members": [{"member": "RuCpH(CO)2 (X = Cp)", "ωB97M-V": 7.73, "PBE0-D3(BJ)": 7.79, "r²SCAN-D4": 7.85, "B2GP-PLYP-D3(BJ)": 7.93}, {"member": "RuH(hfac)(CO)2 (X = hfac, hexafluoroacetylacetonato)", "ωB97M-V": 8.94, "PBE0-D3(BJ)": 9.02, "r²SCAN-D4": 9.07, "B2GP-PLYP-D3(BJ)": 9.33}, {"member": "RuH(iPr-amd)(CO)2 (X = iPr-amd, N,N'-diisopropylacetamidinato)", "ωB97M-V": 7.02, "PBE0-D3(BJ)": 6.93, "r²SCAN-D4": 6.89, "B2GP-PLYP-D3(BJ)": 7.26}], "agreement": {"margin": 0.05, "all methods": {"on_each_member's_sign": {"agree": 3, "disagree": 0}, "on_each_pair's_order": {"agree": 3, "disagree": 0}}, "PBE0-D3(BJ) against ωB97M-V": {"on_each_member's_sign": {"agree": 3, "disagree": 0}, "on_each_pair's_order": {"agree": 3, "disagree": 0}, "mean_difference": 0.0167, "mean_absolute_difference_as_percent_of_the_mean_size": 1.0, "mean_absolute_difference_in_changes_between_members_as_percent_of_their_mean_size": 8.9}, "r²SCAN-D4 against ωB97M-V": {"on_each_member's_sign": {"agree": 3, "disagree": 0}, "on_each_pair's_order": {"agree": 3, "disagree": 0}, "mean_difference": 0.04, "mean_absolute_difference_as_percent_of_the_mean_size": 1.6, "mean_absolute_difference_in_changes_between_members_as_percent_of_their_mean_size": 13.5}, "B2GP-PLYP-D3(BJ) against ωB97M-V": {"on_each_member's_sign": {"agree": 3, "disagree": 0}, "on_each_pair's_order": {"agree": 3, "disagree": 0}, "mean_difference": 0.277, "mean_absolute_difference_as_percent_of_the_mean_size": 3.5, "mean_absolute_difference_in_changes_between_members_as_percent_of_their_mean_size": 9.9}}}, {"quantity": "the adiabatic electron affinity, in eV", "methods_and_checks": ["Single points in PySCF, in a triple-zeta basis with diffuse functions (quadruple zeta for CCSD(T)), on ωB97X-D3(BJ) structures, with a shared spin–orbit shift and, unless the value is vertical, zero-point energy. A member may never have been made. Each ion has the lowest form that any start reached. Other isomers weren't searched for, and may lie lower. The check that follows covers only the members that are marked as within it. On 36 measured adiabatic electron affinities of transition metals' compounds (mostly oxides and carbonyls, with only two halides), ωB97M-V is off by a mean of 0.20 eV (9.8%), which passes the limit of 12% that was set beforehand, as do its trends."], "members": [{"member": "RuCpH(CO)2 (X = Cp)", "note": "In ωB97M-V the anion lies above the neutral and a free electron, so it's at best metastable. "}, {"member": "RuH(hfac)(CO)2 (X = hfac, hexafluoroacetylacetonato)", "ωB97M-V": 1.83, "PBE0-D3(BJ)": 1.96, "r²SCAN-D4": 2.09, "B2GP-PLYP-D3(BJ)": 1.88}, {"member": "RuH(iPr-amd)(CO)2 (X = iPr-amd, N,N'-diisopropylacetamidinato)", "ωB97M-V": 0.78, "PBE0-D3(BJ)": 0.88, "r²SCAN-D4": 1.02, "B2GP-PLYP-D3(BJ)": 0.96}]}, {"quantity": "the peak of the total cross section for ionisation by electrons, in Å²", "methods_and_checks": ["The binary-encounter-Bethe (BEB) model, on PySCF's Hartree–Fock orbitals with its threshold moved to DFT's ionisation energy, or on G₀W₀'s levels from ωB97X-D3(BJ). Both have core potentials beyond Ne. On 1 measured peak cross section of a transition metal's compound, BEB on Hartree–Fock's levels is off by 0.30 Å² (2.0%), but that is too few to judge."], "members": [{"member": "RuCpH(CO)2 (X = Cp)", "BEB on Hartree–Fock's levels": 20.4, "BEB on G₀W₀'s levels": 24.0}, {"member": "RuH(hfac)(CO)2 (X = hfac, hexafluoroacetylacetonato)", "BEB on Hartree–Fock's levels": 24.4, "BEB on G₀W₀'s levels": 29.6}, {"member": "RuH(iPr-amd)(CO)2 (X = iPr-amd, N,N'-diisopropylacetamidinato)", "BEB on Hartree–Fock's levels": 34.2, "BEB on G₀W₀'s levels": 40.2}], "agreement": {"BEB on G₀W₀'s levels against BEB on Hartree–Fock's levels": {"on_each_member's_sign": {"agree": 3, "disagree": 0}, "on_each_pair's_order": {"agree": 3, "disagree": 0}, "mean_difference": 4.93, "mean_absolute_difference_as_percent_of_the_mean_size": 18.7, "mean_absolute_difference_in_changes_between_members_as_percent_of_their_mean_size": 17.4}}}, {"quantity": "the mean static electronic polarisability, in Å³", "methods_and_checks": ["ωB97M-V without its VV10 term, in PySCF, with all electrons in x2c-TZVPPall and diffuse functions. The polarisability is the electronic part alone, from the dipole in small static fields. The check that follows covers only the members that are marked as within it. On 16 measured polarisabilities (of hydrides, halides, three metallocenes and OsO4), ωB97M-V is off by a mean of 0.31 Å³ (3.6%), which passes the limit of 6% that was set beforehand, as do its trends."], "members": [{"member": "RuCpH(CO)2 (X = Cp)", "ωB97M-V": 17.1}, {"member": "RuH(hfac)(CO)2 (X = hfac, hexafluoroacetylacetonato)", "ωB97M-V": 20.9}, {"member": "RuH(iPr-amd)(CO)2 (X = iPr-amd, N,N'-diisopropylacetamidinato)", "ωB97M-V": 26.9}]}]}